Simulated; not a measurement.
{"formula": "LiAgO", "space_group": "I4/mmm", "property": "effective masses", "method": {"name": "r²SCAN without spin–orbit coupling or phonons, as the bare bands' conductivity masses, averaged over each edge's carriers at 300 K", "program": "The DFT code and BoltzTraP2 26.3.1", "known_error": "In our tests against HSE06 with spin–orbit coupling, r²SCAN's mean masses were 8% off for the electrons of 12 semiconductors and 13% off for the holes of nine, which were mostly too light."}, "notes": ["A carrier's mass is the harmonic mean over directions.", "The distance to the next band is the least at one k-point, among the states within 0.1 eV of the edge.", "Coordinates of k are in the reciprocal axes of the conventional cell.", "The remaining notes are on the crystal's structure and ground state.", "r²SCAN puts Cu's and Ag's filled d levels too high, so such a compound's gap is typically 0.8 to 1.5 eV too narrow, and can close."], "values": {"electron_mass_mₑ": 0.7, "electron_masses_by_direction_mₑ": {"in the ab plane": 0.52, "along c": 2.0}, "electron_density_of_states_mass_mₑ": 0.8, "effective_density_of_conduction_states_at_300_K_per_cm3": 1.8e+19, "conduction_bottom_at": "Γ", "distance_to_the_next_conduction_band_eV": 0.93, "hole_mass_mₑ": 2.3, "hole_masses_by_direction_mₑ": {"in the ab plane": 1.9, "along c": 4.1}, "hole_density_of_states_mass_mₑ": 2.3, "effective_density_of_valence_states_at_300_K_per_cm3": 8.7e+19, "valence_top_at": "zone-boundary point k = (1, 0, 0)", "distance_to_the_next_valence_band_eV": 0.77}, "structure": {"cell": {"a": 9.176, "c": 3.757}, "sites": [["Li", "8i", 0.3644, 0, 0], ["Ag", "8h", 0.3386, 0.3386, 0], ["O", "8j", 0.1778, 0.5, 0]], "relaxed_in": "r²SCAN", "starting_structure": "a calculated one from the Materials Project"}, "ground_state": {"method": "r²SCAN", "program": "dft", "energy_above_hull_meV_per_atom": 0, "magnetic_order": "none"}, "run_times": {"this_property": ["r²SCAN single point with band energies, 2 runs (12 atoms, 81 k-points): 9 s (bands at 102 k-points) and 15 s (bands at 48 k-points) on 4 vCPUs (Intel Xeon).", "r²SCAN single point with band energies, 3 runs (12 atoms, 81 k-points): from 5 s to 6 s (both of those: bands at 320 k-points) on 16 vCPUs (AMD EPYC), summing to 17 s.", "BoltzTraP2, band interpolation and Boltzmann transport (12 atoms, 3 bands, 335 irreducible k-points): 4 s on 4 vCPUs (Intel Xeon).", "Together these used 6.4 vCPU-minutes."]}}